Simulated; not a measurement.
{"property": "binding of a point defect to a dislocation", "host": "ZnO", "host_structure": "wurtzite", "dislocation": "threading mixed (a+c) dislocation", "burgers_vector": "1/3⟨11-23⟩, 6.13 Å long", "line": "[0001]", "glide_plane": "{1-100}", "form": "a bonding from a further search", "defect": "Zn vacancy", "series": ["Substitutes for Zn, and its vacancy, at the threading mixed (a+c) dislocation in ZnO, by defect", "Zn vacancy at the dislocations of ZnO, by dislocation"], "definition": "The defect's energy in the perfect crystal less that at its best place found at the core, each over the same cell without it, so that a positive value means attraction. The defect is defined by the atoms added and removed, and may take any shape. The main value has the Fermi level at the middle of each method's own gap, and on each side the charge that HSE06 makes stable there, among those found. The cores' own bands keep their filling.", "cell": "A periodic cell of 672 atoms, 10.4 Å long along the line, has two straight dislocations of opposite sign. Each lies 17 Å from the nearest other, and the cell was strained to cancel its mean stress, except along the line. One dislocation takes the defect.", "method": "Plane-wave PAW DFT in our DFT code, at 0 K, with no vibrations or spin–orbit coupling. Every run has a cutoff of 330 eV (the middle of its fade, and below the program's default for many elements) and Gaussian smearing of 0.01 eV. r²SCAN relaxed the structures, at its own lattice. The values in HSE06 and a dielectric-dependent r²SCAN hybrid (23.0% exact exchange, which is 1/ε∞ in r²SCAN) are single points on those. Each supercell's energy follows our DFT code's search for lower electronic states, magnetic ones included. The reference is a perfect supercell of 672 atoms with the same length along the line. Forces are under 0.02 eV/Å, at the k-point (¼, ¼, ¼). Charged cells have Kumagai and Oba's correction, with r²SCAN's static permittivity (a mean of 9.1), and the two cells are aligned by the potential at the atoms farthest from the cores. A charge counts only where our own test finds its carriers bound to the defect, and not spread through the cell or along a core. A carrier that only a hybrid's own relaxation would trap is missed.", "search": "At the core the learned potential PET-MAD made 65 relaxations, from unlike sites and from random leaps. At each charge of the main search another learned potential relaxed 45 starts. In 112 more in all, a neighbour had filled the vacancy. DFT relaxed 26 structures: the lowest of those and some sites picked for their strain or bonding, and at other charges its own lowest and some with a bond opened. The perfect crystal was searched likewise, with 8 in DFT.", "known_errors": "This kind of calculation missed its small check against measurements. In Si, r²SCAN binds neutral O 44% and neutral B 90% more strongly than measured, and neutral Au 53% more weakly, though measurements average over sites. A weaker check of sites, mostly against images of nitride alloys, passed with 9 of 10: in eight cases in GaN, AlN and diamond (four from one experiment) r²SCAN puts the solute on the observed side of the core, as its size alone would, and in GaN it picks the dislocation that gathers more Al, but not the one that gathers more Mg. Binding energies in other hosts, and the charge levels, are unchecked. In 15 repeats, a cell with 1.8 times the atoms changed r²SCAN's binding by 0.025 eV (3%) on average, and by up to 0.08 eV (20%) for a charged dopant in GaAs. In 5, a longer line changed it by 0.016 eV (1%) on average. In 29 random cases, two searches from different seeds, one twice as wide and neither with exchanges of atoms, gave main values within 0.05 eV in 25. For a vacancy and an interstitial in SiC they differed by 0.6 and 0.7 eV (19 and 66%). In 6 cases the energy at some charge differed by over 0.1 eV, so the other charges and the levels are less sure. On 67 bindings in 14 semiconductors, r²SCAN in VASP differed by 0.024 eV (2%) on average, and at most by 0.18 eV (43%), for Cu in InP. That leaves out five in which VASP ended in another spin state, and those in which it gave no value. In 58 tests of r²SCAN, PBEsol and RPBE on small cells, these settings gave forces within 0.5% of those at 600 eV with the default cores.", "charge": {"at_the_core": 0, "in_the_perfect_crystal": -2}, "binding_energy_eV": {"r²SCAN": 2.06, "HSE06": 3.03, "dielectric-dependent r²SCAN hybrid": 2.86}, "agreement": "All find attraction. They span 0.97 eV, or 37% of their mean size.", "by_charge": {"+2": {"r²SCAN at the core": "3 Zn + 2 O at 2.10–2.44 Å from the defect's middle, 0.0 μB, and metastable, as freeing carriers to a band gains 1.11 eV", "r²SCAN in the perfect crystal": "1 O + 3 Zn at 2.18–2.58 Å from the defect's middle, 0.0 μB, and metastable, as freeing carriers to a band gains 1.77 eV"}, "+1": {"r²SCAN at the core": "not calculated", "r²SCAN in the perfect crystal": "leaves holes in a band"}, "0": {"r²SCAN at the core": "3 O at 1.49–1.94 Å from the defect's middle, 0.0 μB", "r²SCAN in the perfect crystal": "4 O at 2.16–2.18 Å from the defect's middle, 2.0 μB", "binding_eV": {"r²SCAN": 2.58, "HSE06": 3.99}}, "−1": {"r²SCAN at the core": "3 O at 1.72–2.06 Å from the defect's middle, 1.0 μB", "r²SCAN in the perfect crystal": "4 O at 2.16–2.20 Å from the defect's middle, 1.0 μB", "binding_eV": {"r²SCAN": 2.24, "HSE06": 2.79}}, "−2": {"r²SCAN at the core": "2 O at 1.78–2.15 Å from the defect's middle, 0.0 μB", "r²SCAN in the perfect crystal": "4 O at 2.16–2.24 Å from the defect's middle, 0.0 μB", "binding_eV": {"r²SCAN": 1.98, "HSE06": 2.1}}}, "charge_levels": {"about": "Transitions between the charges that count, in eV above the perfect crystal's valence edge, so with no shallow, hydrogen-like ones. HSE06 has only the charges that r²SCAN makes stable in or near its gap, at the core or in the crystal. The core's are given only within the window in which the clean core stays neutral, as judged by the clean array's bands and by opening or forming a bond to trap two carriers, with like trials of one. Here it's narrowed by a deeper trap, which separate runs found by relaxing a guest's charged form without the guest.", "r²SCAN": {"crystal's_gap": 1.26, "in_the_perfect_crystal": {"0/−1": 0.21, "−1/−2": 0.54}, "window": [0.11, 1.19], "at_the_core": {"0/−1": 0.54, "−1/−2": 0.8}, "binding_eV_with_the_Fermi_level_at_the_window's_ends": [2.58, 1.98]}, "HSE06": {"crystal's_gap": 2.54, "in_the_perfect_crystal": {"+2/−1": 0.69, "−1/−2": 0.91}, "window": [0.33, 2.45], "at_the_core": {"+2/0": 0.4, "0/−2": 1.73}, "binding_eV_with_the_Fermi_level_at_the_window's_ends": [3.4, 2.1]}}, "by_place": {"about": "r²SCAN's binding at each unlike place that it relaxed, with the charge −2 there and in the perfect crystal. A vacancy that hopped has no volume here.", "columns": ["x from the core's middle (Å)", "y", "the clean site's volume (% over the crystal's)", "nearest atoms", "binding (eV)"], "rows": [[0.4, 3.2, 5.8, "2 O at 1.78–2.15 Å from the defect's middle", 1.98], [0.4, 3.2, null, "2 O at 1.79–2.15 Å from the defect's middle", 1.97], [0.4, 3.2, null, "2 O at 1.79–2.15 Å from the defect's middle", 1.97], [0.6, 3.2, null, "1 Zn + 3 O at 1.40–2.16 Å from the defect's middle", 1.75], [2.2, -4.2, 3.8, "4 O + 1 Zn at 2.12–2.60 Å from the defect's middle", 1.35], [8.5, -10.0, 0.2, "4 O at 2.19–2.27 Å from the defect's middle", 0.07, "between the dislocations"]]}, "structures_in_r²SCAN": {"about": "Of the main states. Atoms are given in Å from the middle of the defect, with z along the line, and at the core y normal to {1-100}. The crystal's nearest neighbours are 1.97 Å apart.", "clean_core": {"period_ang": 5.21, "in_5.21_ang_of_line": {"rings_of_3_4_5_or_7_atoms": {"4": 2}, "atoms_without_their_four_usual_neighbours": {"Zn bonded to 3 O": 1, "Zn bonded to 5 O": 1}}, "shortest_and_longest_bonds_ang": {"Zn–O": [1.88, 2.33]}, "least_and_greatest_bond_angle_deg": [82, 165]}, "at_the_core": {"ang_from_the_core's_middle": 3.4, "side": "the extra half-plane's (compressed)", "clean_site's_Voronoi_volume_percent_over_the_crystal's": 5.8, "clean_site's_neighbours": {"O": 3}, "electron's_potential_energy_at_the_clean_site_over_the_far_atoms'_eV": -0.89, "nearest_atoms": "3 O at 1.49–1.94 Å from the defect's middle", "ang_off_its_site": 0.04, "host_atoms_that_moved_over_0.3_bonds": 3, "moment_added_to_the_cell_muB": 0.0, "atoms": ["O -0.56 0.07 1.38", "O -1.37 0.62 0.22", "O 1.10 0.89 -1.32", "Zn -0.92 0.60 -1.97", "Zn 1.26 0.71 1.79", "O 1.00 -2.68 0.62", "Zn 2.78 -0.14 -0.99", "O 2.84 -0.07 0.96", "Zn -0.87 -2.56 1.30", "Zn 1.49 2.58 -0.45", "Zn -1.53 2.65 0.31", "Zn 0.97 -2.67 -1.36", "Zn -3.11 -0.25 0.88", "O 1.41 2.64 1.52", "O -2.62 -2.08 0.58", "O -0.93 -2.69 -1.87", "Zn -1.61 0.86 2.96", "O -0.07 -0.44 -3.47", "Zn -2.61 -1.90 -1.38"]}, "in_the_perfect_crystal": {"nearest_atoms": "4 O at 2.16–2.24 Å from the defect's middle", "ang_off_its_site": 0.0, "host_atoms_that_moved_over_0.3_bonds": 0, "moment_added_to_the_cell_muB": 0.0, "charge_correction_eV": 0.22, "atoms": ["O 0.00 0.00 2.16", "O 1.82 -1.05 -0.79", "O -1.82 -1.05 -0.79", "O 0.00 2.10 -0.79", "Zn -1.61 -0.93 2.47", "Zn 1.61 -0.93 2.47", "Zn 0.00 1.86 2.47", "Zn -1.59 -2.76 -0.07", "Zn 1.59 -2.76 -0.07", "Zn 3.19 0.00 -0.07", "Zn -3.19 0.00 -0.07", "Zn 1.60 2.76 -0.07", "Zn -1.60 2.76 -0.07", "Zn -1.57 -0.90 -2.66", "Zn 1.57 -0.90 -2.66", "Zn 0.00 1.81 -2.66", "O 0.00 0.00 -3.41"]}}, "run_times": ["r²SCAN relaxation of the host alone in the dipole's cell, with a search for lower electronic states, in our DFT code (672 atoms): 1,126 s on 32 vCPUs (AMD EPYC).", "a search of a defect's sites and shapes, with the learned potential PET-MAD, 2 runs (672 atoms): 251 to 421 s each on 16 vCPUs (AMD EPYC).", "r²SCAN relaxation of the defect in the dipole's cell, with a search for lower electronic states, in our DFT code, 26 runs (671 atoms): 38 to 218 s each on one H100.", "relaxations with a learned potential, and not DFT, 17 runs (671 atoms): 5 to 28 s each on one shared H100.", "HSE06 single point of the defect in the dipole's cell, with a search for lower electronic states, in our DFT code, 4 runs (671 atoms): 85 to 94 s each on one H100.", "HSE06 single point of the host alone in the dipole's cell, with a search for lower electronic states, in our DFT code (672 atoms): 87 s on one H100.", "r²SCAN relaxation of carriers that the clean core traps, in the dipole's cell, with a search for lower electronic states, in our DFT code, 6 runs (672 atoms): 1,038 to 6,710 s each on 32 vCPUs (AMD EPYC, Intel Xeon).", "dielectric-dependent r²SCAN hybrid single point of the defect in the dipole's cell, with a search for lower electronic states, in our DFT code (671 atoms): 114 s on one H100.", "dielectric-dependent r²SCAN hybrid single point of the host alone in the dipole's cell, with a search for lower electronic states, in our DFT code (672 atoms): 110 s on one H100.", "r²SCAN relaxation of the host alone in the perfect supercell, with a search for lower electronic states, in our DFT code (672 atoms): 620 s on 32 vCPUs (AMD EPYC).", "r²SCAN relaxation of the defect in the perfect supercell, with a search for lower electronic states, in our DFT code, 8 runs (671 atoms): 43 to 335 s each on one H100.", "HSE06 single point of the defect in the perfect supercell, with a search for lower electronic states, in our DFT code, 4 runs (671 atoms): 85 to 247 s each on one H100.", "HSE06 single point of the host alone in the perfect supercell, with a search for lower electronic states, in our DFT code (672 atoms): 86 s on one H200.", "dielectric-dependent r²SCAN hybrid single point of the defect in the perfect supercell, with a search for lower electronic states, in our DFT code (671 atoms): 110 s on one H100.", "dielectric-dependent r²SCAN hybrid single point of the host alone in the perfect supercell, with a search for lower electronic states, in our DFT code (672 atoms): 106 s on one H200."]}